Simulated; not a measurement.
{"formula": "La2Pt3Ge4Si", "space_group": "P-4m2", "property": "electric field gradients and quadrupole couplings", "method": {"name": "r²SCAN", "program": "dft", "known_error": "These runs use's own PAW data, which differ from the ground state's."}, "notes": ["The gradients are for atoms at rest. Vzz is the tensor's principal value of largest size. A coupling is the size of eQVzz/h, for the isotope's tabulated quadrupole moment Q (Stone, IAEA, INDC(NDS)-0833, 2021). A site's number counts its element's sites in the structure's order.", "Spin–orbit coupling is left out, which can move the gradients at and beside Pt. In our tests it moved some heavy elements' by next to nothing, and Bi's in Bi₂Se₃ by over half."], "structure": {"cell": {"a": 4.418, "c": 9.997}, "sites": [["La", "2g", 0, 0.5, 0.2514], ["Pt", "1a", 0, 0, 0], ["Pt", "2g", 0, 0.5, 0.6214], ["Ge", "1c", 0.5, 0.5, 0.5], ["Ge", "1d", 0, 0, 0.5], ["Ge", "2g", 0, 0.5, 0.8686], ["Si", "1b", 0.5, 0.5, 0]], "relaxed_in": "r²SCAN", "starting_structure": "a calculated one from the Alexandria database"}, "values": {"sites": {"La": {"Vzz_1e21_V_per_m2": -3.82, "asymmetry": 0.58, "isotope": "139La", "quadrupole_coupling_size_MHz": 19.0, "highest_NQR_line_MHz": 3.93}, "Pt1": {"Vzz_1e21_V_per_m2": -15.5, "asymmetry": 0.0, "Vzz_axis": "along c"}, "Pt2": {"Vzz_1e21_V_per_m2": -4.07, "asymmetry": 0.71, "Vzz_axis": "along c (towards a neighbouring Ge)"}, "Ge1": {"Vzz_1e21_V_per_m2": -7.34, "asymmetry": 0.0, "isotope": "73Ge", "quadrupole_coupling_size_MHz": 34.8, "highest_NQR_line_MHz": 5.8}, "Ge2": {"Vzz_1e21_V_per_m2": -8.33, "asymmetry": 0.0, "isotope": "73Ge", "quadrupole_coupling_size_MHz": 39.5, "highest_NQR_line_MHz": 6.58}, "Ge3": {"Vzz_1e21_V_per_m2": 9.5, "asymmetry": 0.01, "isotope": "73Ge", "quadrupole_coupling_size_MHz": 45.0, "highest_NQR_line_MHz": 7.5}, "Si": {"Vzz_1e21_V_per_m2": -6.29, "asymmetry": 0.0}}}, "ground_state": {"method": "r²SCAN", "program": "dft", "energy_above_hull_meV_per_atom": 74, "magnetic_order": "none"}, "notes_on_the_results": {"notes": ["By Löwdin's projections in the DFT code, Pt1's d orbitals hold 8.99 electrons, and dxy + dx²−y² − (dxz + dyz)/2 − dz² is −0.03, with z along the axis of Vzz; Pt2's d orbitals hold 8.92 electrons, and dxy + dx²−y² − (dxz + dyz)/2 − dz² is −0.06, with z along the axis of Vzz. These counts move charge from anions to cations, so they compare only between sites with like neighbours, and to about 0.03 electron. A positive imbalance makes Vzz more positive, but uneven p orbitals, which aren't counted, often outweigh it.", "The gradient at Pt1 and Pt2 is what is left of large parts that cancel.", "At La, Ge1, Ge2, Ge3 and Si, a coarser mesh of k-points may change the gradient by up to a quarter, or by 0.04 × 10²¹ V/m² where it is small.", "We haven't compared a gradient at Pt1 and Pt2 with measurement, so the known error doesn't cover it."]}, "run_times": {"this_property": ["r²SCAN single point with electric field gradients (10 atoms, 2,028 k-points): 88 s on 4 vCPUs (Intel Xeon).", "r²SCAN single point with electric field gradients on a coarser k-mesh as a check (10 atoms, 968 k-points): 41 s on 4 vCPUs (Intel Xeon).", "r²SCAN single point (10 atoms, 432 k-points): 38 s on 4 vCPUs (AMD EPYC).", "Together these used 11 vCPU-minutes."]}}